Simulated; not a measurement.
{"formula": "BaYCuSeS2", "space_group": "Cmcm", "property": "Bader charges", "method": {"name": "r²SCAN, with Bader's analysis of the density", "program": "our DFT code", "known_error": "In our tests on over 100 crystals, our DFT code's and VASP's mean charges of an element differed by 0.01 e in the median, and by about 0.3 e at most, in perchlorates, where our DFT code's match a calculation with all the electrons."}, "notes": ["A Bader charge is not an oxidation state: in a salt it's usually smaller, and in an alloy it also counts how the atoms share the space.", "Our own script averages the atoms' charges, and gives any maximum of the density on a bond between two like atoms of a non-metal or metalloid to those atoms.", "The remaining notes are on the crystal's structure and ground state.", "r²SCAN puts Cu's and Ag's filled d levels too high, so such a compound's gap is typically 0.6 to 1.1 eV too narrow, and can close."], "structure": {"cell": {"a": 4.056, "b": 13.781, "c": 10.526}, "sites": [["Ba", "4c", 0, 0.2439, 0.25], ["Y", "4a", 0, 0, 0], ["Cu", "4c", 0, 0.532, 0.25], ["Se", "4c", 0, 0.9259, 0.25], ["S", "8f", 0, 0.3732, 0.5679]], "relaxed_in": "r²SCAN", "starting_structure": "a calculated one from the Open Quantum Materials Database"}, "values": {"mean_charges_e": {"Ba": 1.49, "Y": 1.99, "Cu": 0.35, "Se": -1.21, "S": -1.31}, "mean_basin_volumes_Å3": {"Ba": 26.7, "Y": 14.5, "Cu": 13.8, "Se": 30.5, "S": 30.8}}, "ground_state": {"method": "r²SCAN", "program": "our DFT code", "energy_above_hull_meV_per_atom": 21, "magnetic_order": "none"}, "run_times": {"this_property": ["Our DFT code, r²SCAN single point with Bader charges (12 atoms, 144 k-points): 23 s on 4 vCPUs (AMD EPYC)."]}}